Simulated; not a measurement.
{"formula": "Au3GaAl", "space_group": "Pmmn", "property": "electric field gradients and quadrupole couplings", "method": {"name": "r²SCAN", "program": "dft", "known_error": "In our tests on 74 crystals, 83 quadrupole couplings of various elements lay typically 10% from the measured ones, and within 25% four times in five, though small ones can be far off."}, "notes": ["Spin–orbit coupling is left out, which can move the gradients at and beside Au. In our tests it moved some heavy elements' by next to nothing, and Bi's in Bi₂Se₃ by over half."], "caution": "Some of these results are doubtful; see the notes after them.", "structure": {"origin_choice": 2, "cell": {"a": 4.126, "b": 5.478, "c": 7.897}, "sites": [["Au", "2a", 0.25, 0.25, 0.0838], ["Au", "4e", 0.25, 0.0004, 0.7013], ["Ga", "2b", 0.25, 0.75, 0.1278], ["Al", "2a", 0.25, 0.25, 0.4269]], "relaxed_in": "r²SCAN", "starting_structure": "a calculated one from the Alexandria database"}, "values": {"sites": null}, "ground_state": {"method": "r²SCAN", "program": "dft", "energy_above_hull_meV_per_atom": 56, "magnetic_order": "none"}, "notes_on_the_results": {"notes": ["The gradients are for atoms at rest. Vzz is the tensor's principal value of largest size, in 10²¹ V/m², and η its asymmetry. C_Q is the size of eQVzz/h, for ¹⁹⁷Au, which has spin 3/2 and Q = +547 mb (Stone, IAEA, INDC(NDS)-0833, 2021). A site's number counts its element's sites in the structure's order. None is given as a value, since a gradient at Au didn't settle.", "The gradient at Au1 didn't settle, since its Vzz of about +0.57 changes by 0.29 on a coarser mesh of k-points.", "At Au2, Vzz = −24.0 towards a neighbouring Au and η = 0.29, so ¹⁹⁷Au has C_Q = 317 MHz and its NQR line at 161 MHz.", "By Löwdin's projections, Au2's d orbitals hold 9.62 electrons, and dxy + dx²−y² − (dxz + dyz)/2 − dz² is +0.02, with z along the axis of Vzz. These counts move charge from anions to cations, so they compare only between sites with like neighbours, and to about 0.03 electron. A positive imbalance makes Vzz more positive, but uneven p orbitals, which aren't counted, often outweigh it.", "Vzz at other sites: Ga +5.34, Al −1.69.", "At another element's site that isn't called unsure, a coarser mesh of k-points may change the gradient by up to a quarter, or by 0.04 × 10²¹ V/m² where it is small."]}, "run_times": {"this_property": ["r²SCAN single point with electric field gradients, 2 runs (10 atoms, 800 eV cutoff): 34 s (1,056 k-points) and 49 s (2,288 k-points) on 16 vCPUs (AMD EPYC).", "r²SCAN single point (10 atoms, 500 k-points): 25 s on 4 vCPUs (AMD EPYC).", "Together these used 24 vCPU-minutes."]}}